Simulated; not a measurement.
{"formula": "C10H10N4O3", "space_group": "C2", "property": "effective masses", "method": {"name": "r²SCAN+rVV10 without spin–orbit coupling or phonons, as the bare bands' conductivity masses, averaged over each edge's carriers at 300 K", "program": "The DFT code and BoltzTraP2 26.3.1"}, "notes": ["A carrier's mass is the harmonic mean over directions.", "The distance to the next band is the least at one k-point, among the states within 0.1 eV of the edge.", "A density-of-states mass gives the effective density of states at 300 K, and can lie under the conductivity mass where a band isn't parabolic.", "Values are capped at 50 mₑ. A heavier mass is only rough, and the interpolation's noise can make it far too light.", "Coordinates of k are in the reciprocal axes of the conventional cell.", "The remaining notes are on the crystal's structure and ground state.", "In a crystal of molecules, the gap in r²SCAN+rVV10 was typically 35 to 45% narrower than by G₀W₀ in our tests."], "structure": {"cell": {"a": 13.729, "b": 6.226, "c": 11.284, "beta": 90.28}, "sites": [["C", "4c", 0.0023, 0, 0.182], ["C", "4c", 0.0645, 0.547, 0.6207], ["C", "4c", 0.0764, 0.8548, 0.2236], ["C", "4c", 0.0963, 0.6695, 0.1566], ["C", "4c", 0.1101, 0.4929, 0.7351], ["C", "4c", 0.1274, 0.889, 0.3304], ["C", "4c", 0.1467, 0.3013, 0.8989], ["C", "4c", 0.1645, 0.5222, 0.195], ["C", "4c", 0.1973, 0.7394, 0.3682], ["C", "4c", 0.2155, 0.5579, 0.3005], ["H", "4c", -0.0146, 0.5386, 0.6271], ["H", "4c", 0.0343, 0.965, 0.9013], ["H", "4c", 0.0861, 0.7083, 0.5944], ["H", "4c", 0.06, 0.1484, 0.3608], ["H", "4c", 0.0565, 0.6444, 0.0745], ["H", "4c", 0.0884, 0.4344, 0.5526], ["H", "4c", 0.1792, 0.3782, 0.1445], ["H", "4c", 0.2161, 0.1669, 0.5012], ["H", "4c", 0.251, 0.5405, 0.9473], ["H", "4c", 0.2307, 0.9422, 0.6701], ["O", "4c", 0.1111, 0.0609, 0.4008], ["O", "4c", 0.1483, 0.1604, 0.976], ["O", "4c", 0.2435, 0.786, 0.4714], ["N", "4c", 0.0197, 0.1675, 0.7558], ["N", "4c", 0.0883, 0.3077, 0.7965], ["N", "4c", 0.1761, 0.6037, 0.7908], ["N", "4c", 0.1977, 0.4863, 0.8908]], "relaxed_in": "r²SCAN+rVV10", "starting_structure": "a measured one from the Crystallography Open Database"}, "values": {"electron_mass_mₑ": 9.2, "electron_masses_by_direction_mₑ": {"along b": 5.8, "along a": 6.6, "along c": "over 50"}, "electron_density_of_states_mass_mₑ": 9.9, "effective_density_of_conduction_states_at_300_K_per_cm3": 7.8e+20, "conduction_bottom_at": "zone-boundary point k = (0.5, 0.5, −0.5)", "distance_to_the_next_conduction_band_eV": 0.01, "hole_mass_mₑ": 3.4, "hole_masses_by_direction_mₑ": {"along b": 2.9, "at 17° from the normal to the bc plane": 3.0, "at 17° from c": 5.0}, "hole_density_of_states_mass_mₑ": 2.8, "effective_density_of_valence_states_at_300_K_per_cm3": 1.2e+20, "valence_top_at": "zone-boundary point k = (1, 0, −0.5)", "distance_to_the_next_valence_band_eV": 0.03}, "ground_state": {"method": "r²SCAN+rVV10", "program": "dft", "energy_above_hull_meV_per_atom": 257, "magnetic_order": "none"}, "notes_on_the_results": {"notes": ["Electrons, whose edge lies at the zone-boundary point k = (0.5, 0.5, −0.5): 5.77 mₑ along b, 6.64 along a and 400 along c, with a harmonic mean of 9.19. Their density-of-states mass, with all bands and valleys, is 9.85 mₑ. At the edge's own wavevector, the next band lies 0.17 eV higher. Among the states within 0.1 eV of the edge, that vertical distance falls to about 0.01 eV.", "The remaining notes are on the crystal's structure and ground state.", "Its volume ends 7% smaller than in the measured structure from which it began. The calculation leaves out thermal and zero-point expansion."], "on_the_method": {"known_error": "We have no test on crystals of molecules or on bands as narrow as its electrons' and holes', whose masses depend strongly on the functional, and whose real carriers often hop as small polarons."}}, "run_times": {"this_property": ["r²SCAN+rVV10 single point with band energies, 5 runs (54 atoms, 24 k-points): from 11 s (bands at 5 k-points) to 2.3 min (bands at 320 k-points) on 16 vCPUs, summing to 5.2 min.", "BoltzTraP2, band interpolation and Boltzmann transport (54 atoms, 6 bands, 244 irreducible k-points): 4 s on 4 vCPUs (AMD EPYC).", "Together these used 83 vCPU-minutes."]}}